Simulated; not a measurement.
{"title": "Diffusion of Cr through V₂AlC, by Al vacancies", "series": ["Cr in conducting carbides, on a metal's site", "Guests in V₂AlC, on the Al site"], "method": "Plane-wave PAW DFT in our DFT code, in a neutral periodic cell of the ideal crystal, of fixed size, at 0 K, with no zero-point energy or spin–orbit coupling. The learned potential PET-OMat-S 1.0 proposed starting structures, and gives none of the values. r²SCAN relaxed them with quicker settings: a 2×2×2 k-mesh, a smearing of 0.2 eV, coarser grids, larger cores for a host's late metals, and plane waves that fade out around 390 eV. r²SCAN's energies are single points at those structures, on a 6×6×5 mesh (interpolated from a coarser one) with that cutoff at 510 eV and a search for lower electronic and magnetic states, and are extrapolated from a smearing of 0.1 eV to none. PBEsol, RPBE and optB86b-vdW gave single points on the coarse mesh, with spin only where r²SCAN has moments and with those structures stretched to each one's own lattice, and take r²SCAN's correction for the mesh.", "search": "The potential found 11 forms and tried 37 paths between them. r²SCAN then made 13 relaxations, screened the saddles that could matter by single points, and made 4 climbing-image elastic bands, from bent starts. No saddle's vibrations were calculated. The search allows one vacancy, within 5.7 Å of the guest, and at most one host atom on a wrong site, so it leaves out clusters of vacancies. This is diffusion through the perfect lattice, while in a real film grain boundaries are often much faster.", "definitions": "The migration barrier is the highest saddle of the lowest path found on which the guest can travel without end, over the defect's lowest form. The pair has to travel as a whole, so the vacancy must also get round the guest, or leave it and come back. A binding energy is positive where the two attract. The activation energies are the highest saddle over the lone guest on its site, with and without the cost of making the vacancy, and hold at low temperature while few guests are paired. But where a vacancy costs less than the binding energy, most guests on these sites are paired in equilibrium, so the one with equilibrium vacancies counts from the pair, and equals the migration barrier. Clusters aren't allowed for. A guest that prefers another sort of site has to pay that difference too. A removed host atom joins its own pure element (body-centred cubic V; face-centred cubic Al; diamond), so energies for different sites aren't for one equilibrium. A relaxation volume is by how much the defect would swell the crystal at a fixed shape (which the bulk modulus also assumes), and directions are on the conventional cell's three axes.", "known_errors": "Against measurements, the main method's activation energies with equilibrium vacancies, taken at a pure element's chemical potential or midway between the two and not at these records' narrower limits, were 51% off on average (2.25 eV, and at worst 101% too high, for Mo in MoSi₂) for 10 cases in TiC, ZrC, NbC, NiAl, MoSi₂, TiSi₂, CoSi₂ and TiN, and 9 were too high. That misses our mark for the values. The other functionals erred alike. The cell's size and the search's limits explain a part. The rest, which wasn't tested, is probably that real samples are off stoichiometry, and diffuse by clusters of defects or along boundaries. So diffusion in a real film may be many decades faster. The barrier wasn't checked apart from the other terms. In tests, a final mesh 1.6 times as dense moved 9 barriers by 0.01 eV on average (0.4% of their size, and 0.03 eV at most), and 21 vacancies' formation energies by 0.03 eV on average (1.4% of their size, and 0.13 eV at most). Cells of twice the size moved 14 barriers by 0.09 eV on average (3.0% of their size, and 0.39 eV at most), and 12 vacancies' formation energies by 0.07 eV on average (2.3% of their size, and 0.29 eV at most). VASP in our DFT code's place moved 7 barriers by 0.01 eV on average (0.3% of their size, and 0.02 eV at most), and 4 vacancies' formation energies by 0.01 eV on average (0.3% of their size, and 0.02 eV at most). The search can miss a lower path or form. Of 53 routes that a test searched again, twice as hard and with other potentials, 4 ended with a saddle or a resting form over 0.1 eV lower, and 2 with one that much higher, by up to 23% of the barrier. Binding energies are less sure in proportion. The denser mesh moved 7 of them by 0.03 eV on average (9% of their size, and 0.06 eV at most), and the larger cells moved 10 by 0.04 eV (10%, and 0.14 eV at most).", "host": {"name": "V₂AlC", "structure": "layered MAX phase", "space_group": "P6_3/mmc (194)", "r²SCAN lattice constants, Å": [2.886, 2.886, 13.119], "r²SCAN bulk modulus, GPa": 185, "supercell": "128 sites, at least 11.54 Å from their images", "formation energy, eV per atom": {"r²SCAN": -0.62, "PBEsol": -0.58, "RPBE": -0.56, "optB86b-vdW": -0.57}}, "values": {"migration barrier, eV": {"r²SCAN": 1.02, "PBEsol": 1.07, "RPBE": 0.95, "optB86b-vdW": 1.01}, "vacancy's formation energy, eV": {"against pure Al": {"r²SCAN": 2.98, "PBEsol": 2.94, "RPBE": 2.66, "optB86b-vdW": 2.86}}, "activation energy with equilibrium vacancies, eV": {"against pure Al": {"r²SCAN": 4.03, "PBEsol": 4.04, "RPBE": 3.65, "optB86b-vdW": 3.91}}, "binding energy of the lowest pair, eV": {"r²SCAN": -0.03, "PBEsol": -0.03, "RPBE": -0.04, "optB86b-vdW": -0.03}, "activation energy at a fixed concentration of vacancies, eV": {"r²SCAN": 1.05, "PBEsol": 1.1, "RPBE": 0.99, "optB86b-vdW": 1.05}, "r²SCAN binding energy of a pair 5.0 Å apart, eV": -0.03, "the path's highest hop that moves the guest": {"in which": "the guest moves 2.92 Å", "its top over the lowest pair, eV": {"r²SCAN": 1.02, "PBEsol": 1.07, "RPBE": 0.95, "optB86b-vdW": 1.01}}, "directions": "That barrier is for travel within the (0 0 1) plane or any equivalent. No way in all three dimensions was established. A vacancy that goes further than 5.7 Å from the guest wasn't tried, and might open more directions at that barrier.", "agreement": "r²SCAN, PBEsol, RPBE and optB86b-vdW put the migration barrier from 0.95 to 1.07 eV, a spread of 12% of r²SCAN's value."}, "rates": {"about": "Each is log₁₀ of a rate in s⁻¹, as ν exp(−E/kT) with that functional's energy. ν is 3.2 THz, the frequency in a sine-shaped well of the limiting hop's r²SCAN height, length and mass. That leaves out the entropy and the number of equivalent hops, which can add two or more decades, and an error of 0.1 eV is 0.75 decades at 400 °C.", "one pair's passages over the highest saddle": {"100 °C": {"r²SCAN": -1.2, "PBEsol": -1.9, "RPBE": -0.3, "optB86b-vdW": -1.1}, "400 °C": {"r²SCAN": 4.9, "PBEsol": 4.5, "RPBE": 5.4, "optB86b-vdW": 4.9}, "800 °C": {"r²SCAN": 7.7, "PBEsol": 7.5, "RPBE": 8.0, "optB86b-vdW": 7.8}}}, "the lowest form, in r²SCAN": {"form": "The guest is on a site of Al, 0.02 Å from its centre. Empty site: Al (5.0 Å from the guest).", "guest's nearest atoms' distances, Å": {"V": [2.72, 2.72, 2.74, 2.74, 2.74, 2.74], "Al": [2.83, 2.84, 2.86, 2.86, 2.87, 2.87]}, "guest's moment, μB": 2.87, "relaxation volume, Å³": 0.0, "guest's moment in the other methods, μB": {"PBEsol": 1.43, "RPBE": 2.25, "optB86b-vdW": 1.67}, "atoms around the guest (x y z from it, Å)": "V 1.42 0.82 2.17; V 1.42 0.82 -2.17; V -1.46 0.82 2.17; V -0.02 -1.67 2.17; V -1.46 0.82 -2.17; V -0.02 -1.67 -2.17; Al -1.43 2.45 0.00; Al 1.40 -2.47 0.00; Al -2.86 0.00 0.00; Al -1.43 -2.48 0.00; Al 2.87 0.05 0.00; Al 1.47 2.46 0.00"}, "the highest saddle, in r²SCAN": {"on a hop in which": "the guest moves 2.92 Å", "guest's nearest atoms' distances, Å": {"V": [2.45, 2.46, 2.97, 2.98, 2.98, 2.98], "Al": [2.5, 2.64]}, "guest's moment, μB": 3.15, "relaxation volume, Å³": 1.2, "guest's moment in the other methods, μB": {"PBEsol": 2.09, "RPBE": 2.6, "optB86b-vdW": 2.25}, "atoms around the guest (x y z from it, Å)": "V 0.00 1.05 -2.22; V 0.00 1.05 2.22; Al 0.00 -2.50 0.00; Al 0.00 2.64 0.00; V 1.41 -1.49 -2.15; V -1.41 -1.50 -2.15; V 1.41 -1.49 2.16; V -1.41 -1.49 2.16; C 0.00 -0.65 -3.30; C 0.00 -0.65 3.30"}, "path": {"about": "Energies here are r²SCAN's with the quicker settings, over form A, which is the lowest with the final ones. These hops can be repeated without end, and each round advances the guest by 2.5 Å along [2 1 0] on average.", "forms": {"A": {"energy, eV": 0.0, "form": "The guest is on a site of Al, 0.02 Å from its centre. Empty site: Al (5.0 Å from the guest)."}, "B": {"energy, eV": 0.06, "form": "The guest is on a site of Al, 0.02 Å from its centre. Empty site: Al (2.9 Å from the guest)."}}, "hops": [{"from": "B", "to": "B", "in which": "the guest moves 2.92 Å", "top, eV": 1.02}, {"from": "B", "to": "B", "in which": "an atom of Al moves 2.74 Å", "top, eV": 0.84}, {"from": "B", "to": "B", "in which": "an atom of Al moves 2.64 Å", "top, eV": 0.57}]}, "run_times": ["r²SCAN relaxation of the perfect supercell, in our DFT code (128 atoms): 65 s on 16 vCPUs (AMD EPYC).", "r²SCAN single points at the full cutoff, on the fine mesh with a search for lower electronic states, and on the coarse mesh, in our DFT code, 2 runs (127 to 128 atoms): 593 to 933 s each on 32 vCPUs (AMD EPYC).", "single points in PBEsol, RPBE, optB86b-vdW, in our DFT code, 2 runs (127 to 128 atoms): 134 to 156 s each on 8 vCPUs (AMD EPYC).", "relaxations of a reference crystal or molecule in each functional, in our DFT code, 10 runs (1 to 8 atoms): 5 to 65 s each on 8 vCPUs (AMD EPYC, Intel Xeon).", "a search for forms and paths with the learned potential PET-OMat-S 1.0, which only proposes structures (127 atoms): 475 s on 8 vCPUs (AMD EPYC).", "a stretch of the search for the lowest path, which is many r²SCAN relaxations and elastic bands, in our DFT code (127 atoms): 280 s on one H100.", "r²SCAN single points at the full cutoff, on the fine mesh with a search for lower electronic states, and on the coarse mesh, in our DFT code, 5 runs (127 to 128 atoms): 34 to 45 s each on one H100.", "single points in PBEsol, RPBE, optB86b-vdW, in our DFT code, 2 runs (127 to 128 atoms): 41 to 96 s each on one H100.", "a search for single sites' forms with the learned potential PET-OMat-S 1.0, which only proposes structures, 2 runs (127 to 128 atoms): 61 to 288 s each on 4 vCPUs (AMD EPYC, Intel Xeon).", "r²SCAN relaxations of one site, in our DFT code, 2 runs (127 to 128 atoms): 174 to 496 s each on 8 vCPUs (AMD EPYC, AMD EPYC 9755)."]}